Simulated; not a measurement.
{"formula": "Ag3BiO3", "space_group": "I4_1", "property": "point defect", "of": {"defect": "Sn on Bi's site", "site": ["Bi", "8b", 0.0986, 0.7783, 0.6299]}, "method": {"name": "HSE06 supercell at one k-point, with the atoms held where r²SCAN left them after a search in PBEsol, and corrected for its size", "program": "VASP 6.6.1, with our DFT code for the band gap and the permittivities, and pydefect 0.10.1 for the correction"}, "notes": ["Only the nearest neighbours are listed, so longer bonds may be left out.", "In such a compound of Bi, HSE06's gap may be too wide as well as too narrow, and the levels' depths err with it.", "The remaining notes are on the crystal's structure and ground state.", "r²SCAN puts Cu's and Ag's filled d levels too high, so such a compound's gap is typically 0.8 to 1.5 eV too narrow, and can close."], "values": {"host_band_gap_eV": 2.62, "stable_charges": [1, -1], "transition_levels": [{"charges": "+1/-1", "above_valence_band_eV": 1.48, "below_conduction_band_eV": 1.14}]}, "structure": {"cell": {"a": 14.276, "c": 8.783}, "sites": [["Ag", "8b", 0.0001, 0.2295, 0], ["Ag", "8b", 0.0263, 0.5886, 0.1168], ["Ag", "8b", 0.054, 0.4095, 0.7849], ["Ag", "8b", 0.0595, 0.9169, 0.2253], ["Ag", "8b", 0.1449, 0.1965, 0.7666], ["Ag", "8b", 0.1492, 0.7158, 0.2464], ["Bi", "8b", 0.0986, 0.7783, 0.6299], ["Bi", "8b", 0.0994, 0.2716, 0.3777], ["O", "8b", 0.0376, 0.9075, 0.6637], ["O", "8b", 0.0354, 0.3994, 0.3377], ["O", "8b", 0.0443, 0.2822, 0.6525], ["O", "8b", 0.0429, 0.7945, 0.3617], ["O", "8b", 0.1254, 0.245, 0.1317], ["O", "8b", 0.1277, 0.7558, 0.8762]], "relaxed_in": "r²SCAN", "starting_structure": "a measured one from the Crystallography Open Database"}, "ground_state": {"method": "r²SCAN", "program": "our DFT code", "energy_above_hull_meV_per_atom": 3, "magnetic_order": "none"}, "notes_on_the_results": {"notes": ["Charges from +1 to −1 were calculated, in a supercell of 112 atoms whose images lie 11.0 Å apart. There, at one mean-value k-point, away from Γ, VASP relaxed ten defect structures with PBEsol, and then, with r²SCAN, the best at each charge that the defect held. A relaxation stops, often at its first step in the second functional, once it is predicted to gain under 4 meV more in the first or 8 meV in the second, and that gain is counted. One that runs out of steps may have up to 50 meV left. The size correction (after Kumagai and Oba) uses a static permittivity of 15.0 to 17.0 by axis. Of two sites it is on the one that is lowest at a charge of −1, by 0.10 eV in PBEsol. Its other charges were started only there, and on another site its levels may differ.", "VASP then ran HSE06 on three of the defect's structures and on the perfect cell, with the atoms held. Those are the states that were stable in r²SCAN or might become so, and the hybrid hasn't tested any other charge. The valence-band top is the perfect cell's highest level, moved by r²SCAN's step from its k-point to the true top, and the gap of 2.6 eV is HSE06's by our DFT code. These values leave out spin–orbit coupling, which narrows the ground state's gap by 0.08 eV.", "As the Fermi level rises through the gap, the defect's charge goes from +1 to −1. (+1/−1) lies 1.48 eV above the valence-band top and 1.14 eV below the conduction-band bottom. It takes more than one electron at once (negative U), and there the charge 0 lies 0.18 eV higher.", "Counting from the valence-band top, the study from r²SCAN's energies, in the same gap, has (+1/−1) at 1.52 eV.", "At a charge of −1, it has 4 O at 2.03 to 2.49 Å, where Bi had 4 O at 2.06 to 2.50 Å. At a charge of +1, it has 5 O at 1.97 to 2.13 Å, where Bi had 4 O at 2.06 to 2.50 Å, and lies 0.3 Å off the site."], "on_the_method": {"known_error": "Twenty donors' levels were 0.13 eV from measured ones on average, but the eight deeper than 0.1 eV were 0.3 off and the worst 1.2."}}, "run_times": {"this_property": ["Our DFT code, HSE06 single point with band energies (56 atoms, 2×2×2 k-mesh, bands at 2 k-points): 8.8 min on 32 vCPUs (Intel Xeon).", "Our DFT code, r²SCAN single point with band energies (56 atoms, 24 k-points, bands at 4 k-points): 39 s on 16 vCPUs (Intel Xeon).", "Our DFT code, r²SCAN DFPT Γ-point phonons, permittivity and Born charges with their ground state (56 atoms, 3×3×3 k-mesh, further k-points of its own for the field's response): 21 min on 16 vCPUs (Intel Xeon).", "pydefect, finite-size charge corrections, 11 runs: 2 to 3 s each on 4 vCPUs (AMD EPYC), summing to 25 s.", "Its runs, timed or not, include those on the perfect crystal, and the semilocal search for the defect's structures."]}}